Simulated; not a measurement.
{"formula": "Sr3TiNb4O15", "space_group": "Pc", "property": "refractive index and optical absorption", "method": {"name": "r²SCAN by independent particles, moved to HSE06's gap, without excitons, local fields, phonons or spin–orbit coupling", "program": "dft", "known_error": "In our tests on 54 crystals with direct gaps over 1.2 eV, it missed the refractive index measured below the gap by 3% on average, while Abbe numbers were about a quarter too high, and absorption near the edge was often only half the measured."}, "notes": ["The onsets share the error of HSE06's gap. In our tests on 25 oxides of early transition metals to which it gave 2 to 4 eV, HSE06 missed the measured gap, mostly an edge of absorption, by 0.4 eV on average, and was usually too wide.", "The remaining notes are on the crystal's structure and ground state.", "The gap in r²SCAN is typically 20 to 30% too narrow, by our tests."], "structure": {"cell": {"a": 3.905, "b": 12.537, "c": 12.615, "beta": 90.23}, "sites": [["Sr", "2a", 0, 0.0315, 0], ["Sr", "2a", 0.0019, 0.3797, 0.6552], ["Sr", "2a", 0.9956, 0.2488, 0.369], ["Ti", "2a", 0.5103, 0.1769, 0.5719], ["Nb", "2a", 0.4892, 0.3318, 0.15], ["Nb", "2a", 0.4926, 0.0407, 0.276], ["Nb", "2a", 0.4937, 0.465, 0.4369], ["Nb", "2a", 0.5223, 0.2418, 0.8649], ["O", "2a", 0.4902, 0.1115, 0.4403], ["O", "2a", 0.4875, 0.4041, 0.8676], ["O", "2a", 0.4918, 0.0205, 0.6411], ["O", "2a", 0.4906, 0.2472, 0.0307], ["O", "2a", 0.4913, 0.3172, 0.5192], ["O", "2a", 0.4919, 0.1857, 0.2399], ["O", "2a", 0.4924, 0.3826, 0.3141], ["O", "2a", 0.4926, 0.4745, 0.0974], ["O", "2a", 0.4927, 0.0875, 0.8772], ["O", "2a", 0.4934, 0.2534, 0.7164], ["O", "2a", 0.9895, 0.1735, 0.5767], ["O", "2a", 0.9919, 0.0431, 0.3016], ["O", "2a", 0.9918, 0.3296, 0.176], ["O", "2a", 0.9921, 0.4504, 0.4597], ["O", "2a", 0.9971, 0.2425, 0.876]], "relaxed_in": "r²SCAN", "starting_structure": "a calculated one from the Alexandria database"}, "values": {"refractive_index_at_long_wavelengths": 2.14, "electronic_permittivity": 4.59, "refractive_index_at_589_nm": 2.21, "refractive_index_at_589_nm_by_polarisation": {"at 6° from c": 2.17, "along b": 2.21, "nearly perpendicular to the bc plane": 2.25}, "birefringence_at_long_wavelengths": 0.073, "birefringence_at_589_nm": 0.089, "abbe_number": 23, "onset_of_direct_absorption_at_1_per_μm_eV": 4.37, "onset_above_band_gap_eV": 0.71, "onset_of_direct_absorption_at_10_per_μm_eV": 4.72, "direct_absorption_at_589_nm_per_μm": 0, "efficiency_of_an_ideal_solar_cell_0.5_μm_thick_by_direct_absorption_percent": 0.0}, "ground_state": {"method": "r²SCAN", "program": "dft", "energy_above_hull_meV_per_atom": 39, "magnetic_order": "none"}, "notes_on_the_results": {"notes": ["Every transition is moved up by 1.00 eV, which makes the least direct gap 4.15 eV, as in HSE06. The band gap in HSE06 is 3.65 eV, and without phonons nothing is absorbed between the two.", "The transition across r²SCAN's least direct gap, at Γ, is weak: its Kane energy 2|p|²/m is 0.01 eV, as a mean over polarisations. That is summed over the 2 transitions within about 0.03 eV of the lowest. The first transition at that point whose mean Kane energy is 1 eV or more lies 0.68 eV higher.", "Some polarisation reaches 1 per μm at 4.35 eV, and at 4.56 eV all of them do, a spread of 0.21 eV. The first polarisation lies nearly perpendicular to the bc plane and the last at 4° from c, 84° apart.", "Up to 11 eV, the mean ε₂, smoothed by 0.1 eV, has peaks of 7.4 at 6.1 eV and 4.4 at 10.0 eV."]}, "run_times": {"this_property": ["HSE06 single point with band energies (46 atoms, 24 k-points, bands at 4 k-points): 1.7 min on 32 vCPUs (Intel Xeon).", "r²SCAN single point with independent-particle optics (46 atoms, 32 k-points, 398 bands, k·p interpolation between the k-points): 3.3 min on 16 vCPUs (Intel Xeon).", "r²SCAN single point with independent-particle optics (46 atoms, 32 k-points, 1 k-point for the optics, 151 empty bands): 80 s on 16 vCPUs (Intel Xeon).", "Together these used 2.1 vCPU-hours."]}}